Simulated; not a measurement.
{"series": "Si2Cl6* → SiCl2SiCl3* + Cl* on PtSi(011)", "what_changes": "the layer that covers the face", "about": "These values are gathered from the members' own records, and the series may have further members that aren't given here. A pair of members is compared in the methods that have both. The methods disagree on it if two put it in opposite orders, each by more than any stated margin, and it's otherwise too close to tell if one is within that margin. Signs are counted likewise. A percentage is null where the mean size is within the margin. Agreement between methods doesn't show that they're right.", "quantities": [{"quantity": "the top above the free molecule, in eV", "methods_and_checks": ["Plane-wave PAW DFT. rev-vdW-DF2 made the structures and vibrations, from starts that learned potentials proposed, and r²SCAN+rVV10, optB88-vdW and RPBE are single points on those structures. optB88-vdW is close kin to rev-vdW-DF2, so their agreement shows little. RPBE has no dispersion, so it binds large fragments too weakly, to the slab and to each other. A star marks what is adsorbed. Energies are electronic, with no zero-point energy unless they say so. PET-MAD ran with D3 dispersion. A covered cell keeps its whole layer, and no barrier to getting through that is counted. Against 15 barriers of small molecules on Ru, Rh, Ir and NiAl, derived from measurements (three are those of functionals that match molecular beams, one of them RPBE), the mean absolute error was 0.41 eV (46% of the mean size) in rev-vdW-DF2, 0.50 (55%) in r²SCAN+rVV10, 0.35 (39%) in optB88-vdW and 0.16 (18%) in RPBE. On average rev-vdW-DF2 put the 7 from the gas 0.56 eV (77%) too low, the 5 splittings on the surface 0.29 eV (31%) too low and the 3 recombinations 0.28 eV (22%) too high. In rev-vdW-DF2, 29 differences between them of over 0.2 eV (0.87 on average) were 58% off, and 86% had the right sign. So rev-vdW-DF2 missed our pass mark (0.2 eV and 25%, with differences under 50% off and 85% right in sign). RPBE met it. Trends between faces are barely tested. No measured case had a halogen, a precursor or a large ligand, or was on Mo or a silicide. That check is of clean faces. Among spectators only two values were checked, water's binding among O on Ru and CO's barrier to burning among O on Rh (with 0.44 of a layer, against the measured 0.5), and the mean absolute error was 0.18 eV (20% of the mean size) in rev-vdW-DF2, 0.33 (37%) in r²SCAN+rVV10, 0.18 (21%) in optB88-vdW and 0.27 (30%) in RPBE. These are too few for a pass."], "members": [{"member": "none", "rev-vdW-DF2": -0.1, "r²SCAN+rVV10": -0.19, "optB88-vdW": -0.21, "RPBE": 1.19}, {"member": "CH3*, 6 in the cell, or 3.8 a nm²", "rev-vdW-DF2": -0.12, "r²SCAN+rVV10": -0.17, "optB88-vdW": -0.33, "RPBE": 1.44}, {"member": "PF3*, 6 in the cell, or 3.8 a nm²", "note": "Its own record lists doubts. ", "r²SCAN+rVV10": 0.14, "optB88-vdW": 0.0, "RPBE": 3.1}, {"member": "F*, 8 in the cell, or 5.1 a nm²", "note": "Its own record lists doubts. ", "rev-vdW-DF2": 2.4, "r²SCAN+rVV10": 2.51, "optB88-vdW": 2.1, "RPBE": 4.13}, {"member": "Cl*, 9 in the cell, or 5.7 a nm²", "note": "The reactants are still whole on both sides of this saddle, so it only changes how they're bound. Its own record lists doubts.", "rev-vdW-DF2": 1.86, "r²SCAN+rVV10": 2.06, "optB88-vdW": 1.61, "RPBE": 3.66}, {"member": "Si*, 25 in the cell, or 15.8 a nm²", "note": "The reactants are still whole on both sides of this saddle, so it only changes how they're bound. Its own record lists doubts.", "rev-vdW-DF2": -0.12, "r²SCAN+rVV10": -0.05, "optB88-vdW": -0.26, "RPBE": 1.28}, {"member": "Pt*, 28 in the cell, or 17.7 a nm²", "rev-vdW-DF2": -0.62, "r²SCAN+rVV10": -0.83, "optB88-vdW": -0.78, "RPBE": 0.92}]}]}